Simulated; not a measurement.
{"formula": "K3(SeO4)F", "space_group": "I4/mcm", "property": "point defect", "of": {"defect": "F on O's site"}, "method": {"name": "HSE06 supercell at one k-point, with the atoms held where r²SCAN left them after a search in PBEsol, and corrected for its size", "program": "VASP 6.6.1, with our DFT code for the band gap and the permittivities, and pydefect 0.10.1 for the correction"}, "notes": ["Charges from +1 to −1 were calculated, in a supercell of 72 atoms whose images lie 10.3 Å apart. There, at one mean-value k-point, away from Γ, VASP relaxed eleven defect structures with PBEsol, and then, with r²SCAN, the best at each charge that the defect held. A relaxation stops, often at its first step in the second functional, once it is predicted to gain under 4 meV more in the first or 8 meV in the second, and that gain is counted. One that runs out of steps may have up to 50 meV left. The size correction (after Kumagai and Oba) uses a static permittivity of 6.5 to 8.8 by axis.", "Only the nearest neighbours are listed, so longer bonds may be left out.", "The remaining notes are on the crystal's structure and ground state.", "The gap in r²SCAN is typically 20 to 30% too narrow, by our tests."], "caution": "Some of these results are doubtful; see the notes after them.", "values": {"host_band_gap_eV": 6.21, "stable_charges": [1, 0, -1], "transition_levels": [{"charges": "+1/0", "above_valence_band_eV": 2.82, "below_conduction_band_eV": 3.39}, {"charges": "0/-1", "above_valence_band_eV": 3.11, "below_conduction_band_eV": 3.1}]}, "structure": {"cell": {"a": 7.282, "c": 11.429}, "sites": [["K", "4a", 0, 0, 0.25], ["K", "8h", 0.1875, 0.6875, 0], ["Se", "4b", 0, 0.5, 0.25], ["O", "16l", 0.1286, 0.6286, 0.3356], ["F", "4c", 0, 0, 0]], "relaxed_in": "r²SCAN", "starting_structure": "a calculated one from the Materials Project"}, "ground_state": {"method": "r²SCAN", "program": "our DFT code", "energy_above_hull_meV_per_atom": 0, "magnetic_order": "none"}, "notes_on_the_results": {"notes": ["VASP then ran HSE06 on three of the defect's structures and on the perfect cell, with the atoms held. Those are the states that were stable in r²SCAN or might become so, and the hybrid hasn't tested any other charge. The valence-band top is the perfect cell's highest level, moved by r²SCAN's step from its k-point to the true top, and the gap of 6.2 eV is HSE06's by our DFT code.", "As the Fermi level rises through the gap, the defect's charge goes from +1 to 0, then −1. (+1/0) lies 2.82 eV above the valence-band top and 3.39 eV below the conduction-band bottom. (0/−1) lies 3.11 eV above the valence-band top and 3.10 eV below the conduction-band bottom.", "Counting from the valence-band top, the study from r²SCAN's energies, in the same gap, has (+1/0) at 2.61 eV; (0/−1) at 3.16 eV.", "At a charge of +1, it has 1 Se at 1.79 Å, where O had 1 Se at 1.65 Å. At a charge of 0, with one unpaired electron and 85% of the atoms' spin on two O, one Se and one F, it has 1 Se at 2.13 Å and 4 K at 2.50 to 3.01 Å, where O had 1 Se at 1.65 Å and 2 K at 2.67 to 3.00 Å, and lies 0.5 Å off the site. At a charge of −1, it has 4 K at 2.38 to 2.88 Å and 1 Se at 2.45 Å, where O had 1 Se at 1.65 Å and 1 K at 3.00 Å, and lies 0.8 Å off the site.", "At a charge of −1, HSE06 leaves a force of 0.7 eV/Å, net of any in the perfect cell, on an atom, so that state might gain up to some tenths of an eV by relaxing.", "HSE06 often makes so wide a gap too narrow, by a few tenths of an eV or, in the widest, by over 2 eV, so levels may lie further from one edge or both than is given, and one just inside the true gap may be missed."], "on_the_method": {"known_error": "This sort of defect wasn't checked systematically, but donors' levels deeper than 0.1 eV were 0.3 eV from measured ones on average, and anion vacancies' 0.5 eV."}}, "run_times": {"this_property": ["Our DFT code, r²SCAN single point (18 atoms, 32 k-points): 11 s on 4 vCPUs (Intel Xeon).", "Our DFT code, HSE06 single point (18 atoms, 16 k-points): 21 s on 16 vCPUs (Intel Xeon).", "Our DFT code, r²SCAN single point with band energies (18 atoms, 75 k-points, bands at 4 k-points): 14 s on 4 vCPUs (Intel Xeon).", "Our DFT code, r²SCAN DFPT Γ-point phonons, permittivity and Born charges with their ground state (18 atoms, 32 k-points, further k-points of its own for the field's response): 17 s on 16 vCPUs (AMD EPYC).", "pydefect, finite-size charge corrections, 11 runs: 2 to 4 s each on 4 vCPUs, summing to 31 s.", "Its runs, timed or not, include those on the perfect crystal, and the semilocal search for the defect's structures."]}}